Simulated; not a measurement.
{"series": "dissociative adsorption, as the cover of the other sites changes (reaction: Si₃H₈(g) → SiH(SiH₃)₂* + H*; crystal: Si; face: (001)-2×1; at the two atoms of one dimer (bare Ge and bare Ge))", "what_changes": "the cover of the other sites", "about": "These values are gathered from the members' own records, and the series may have further members that aren't given here. A pair of members is compared in the methods that have both. The methods disagree on it if two put it in opposite orders, each by more than any stated margin, and it's otherwise too close to tell if one is within that margin. Signs are counted likewise. A percentage is null where the mean size is within the margin. Agreement between methods doesn't show that they're right.", "quantities": [{"quantity": "the barrier from the lowest earlier minimum on the surface to the saddle, in eV", "methods_and_checks": ["Plane-wave PAW DFT on slabs in the DFT code, with no zero-point terms. A learned potential proposed the structures, r²SCAN+rVV10 converged them, and any other method is a single point on those. This sort of step missed our check against measurements. Against 3 measured activation energies of hydrides' and HCl's sticking on Si(001) and Ge(001), with zero-point terms added and the lowest of our mechanisms for each, r²SCAN+rVV10 was off by 0.33 eV on average (98% of their mean size), and too low in each. On the same structures the error was 0.26 eV (77%) in HSE06-D3(BJ), 0.21 eV (62%) in rev-vdW-DF2, 0.19 eV (57%) in RPBE. An apparent activation energy of sticking is only a rough measure of the saddle's energy from the gas. RPBE has no dispersion term, so can put a state that dispersion binds, as it does a large adsorbed molecule, far too high. The methods' agreement is therefore also counted without it."], "members": [{"member": "H", "r²SCAN+rVV10": 0.44, "HSE06-D3(BJ)": 0.49, "rev-vdW-DF2": 0.51, "RPBE": 0.48, "ωB97M-V": 0.66}, {"member": "none", "r²SCAN+rVV10": 0.4, "HSE06-D3(BJ)": 0.55, "rev-vdW-DF2": 0.56, "RPBE": 0.47}], "agreement": {"margin": 0.03, "all methods but RPBE": {"on_each_member's_sign": {"agree": 2, "disagree": 0}, "on_each_pair's_order": {"agree": 0, "disagree": 1}}, "all methods": {"on_each_member's_sign": {"agree": 2, "disagree": 0}, "on_each_pair's_order": {"agree": 0, "disagree": 1}}, "HSE06-D3(BJ) against r²SCAN+rVV10": {"on_each_member's_sign": {"agree": 2, "disagree": 0}, "on_each_pair's_order": {"agree": 0, "disagree": 1}, "mean_difference": 0.1, "mean_absolute_difference_as_percent_of_the_mean_size": 23.8, "mean_absolute_difference_in_changes_between_members_as_percent_of_their_mean_size": 250.0}, "rev-vdW-DF2 against r²SCAN+rVV10": {"on_each_member's_sign": {"agree": 2, "disagree": 0}, "on_each_pair's_order": {"agree": 0, "disagree": 1}, "mean_difference": 0.115, "mean_absolute_difference_as_percent_of_the_mean_size": 27.4, "mean_absolute_difference_in_changes_between_members_as_percent_of_their_mean_size": 225.0}, "RPBE against r²SCAN+rVV10": {"on_each_member's_sign": {"agree": 2, "disagree": 0}, "on_each_pair's_order": {"agree": 0, "disagree": 0, "too_close_to_tell": 1}, "mean_difference": 0.055, "mean_absolute_difference_as_percent_of_the_mean_size": 13.1, "mean_absolute_difference_in_changes_between_members_as_percent_of_their_mean_size": 75.0}}}, {"quantity": "the largest rise on the whole way from the reactants to the products, any desorption included, in eV", "methods_and_checks": ["Plane-wave PAW DFT on slabs in the DFT code, with no zero-point terms. A learned potential proposed the structures, r²SCAN+rVV10 converged them, and any other method is a single point on those. This sort of step missed our check against measurements. Against 3 measured activation energies of hydrides' and HCl's sticking on Si(001) and Ge(001), with zero-point terms added and the lowest of our mechanisms for each, r²SCAN+rVV10 was off by 0.33 eV on average (98% of their mean size), and too low in each. On the same structures the error was 0.26 eV (77%) in HSE06-D3(BJ), 0.21 eV (62%) in rev-vdW-DF2, 0.19 eV (57%) in RPBE. An apparent activation energy of sticking is only a rough measure of the saddle's energy from the gas. RPBE has no dispersion term, so can put a state that dispersion binds, as it does a large adsorbed molecule, far too high. The methods' agreement is therefore also counted without it."], "members": [{"member": "H", "r²SCAN+rVV10": 0.44, "HSE06-D3(BJ)": 0.49, "rev-vdW-DF2": 0.51, "RPBE": 0.65, "ωB97M-V": 0.66}, {"member": "none", "r²SCAN+rVV10": 0.4, "HSE06-D3(BJ)": 0.55, "rev-vdW-DF2": 0.56, "RPBE": 0.68}], "agreement": {"margin": 0.03, "all methods but RPBE": {"on_each_member's_sign": {"agree": 2, "disagree": 0}, "on_each_pair's_order": {"agree": 0, "disagree": 1}}, "all methods": {"on_each_member's_sign": {"agree": 2, "disagree": 0}, "on_each_pair's_order": {"agree": 0, "disagree": 1}}, "HSE06-D3(BJ) against r²SCAN+rVV10": {"on_each_member's_sign": {"agree": 2, "disagree": 0}, "on_each_pair's_order": {"agree": 0, "disagree": 1}, "mean_difference": 0.1, "mean_absolute_difference_as_percent_of_the_mean_size": 23.8, "mean_absolute_difference_in_changes_between_members_as_percent_of_their_mean_size": 250.0}, "rev-vdW-DF2 against r²SCAN+rVV10": {"on_each_member's_sign": {"agree": 2, "disagree": 0}, "on_each_pair's_order": {"agree": 0, "disagree": 1}, "mean_difference": 0.115, "mean_absolute_difference_as_percent_of_the_mean_size": 27.4, "mean_absolute_difference_in_changes_between_members_as_percent_of_their_mean_size": 225.0}, "RPBE against r²SCAN+rVV10": {"on_each_member's_sign": {"agree": 2, "disagree": 0}, "on_each_pair's_order": {"agree": 0, "disagree": 0, "too_close_to_tell": 1}, "mean_difference": 0.245, "mean_absolute_difference_as_percent_of_the_mean_size": 58.3, "mean_absolute_difference_in_changes_between_members_as_percent_of_their_mean_size": 175.0}}}, {"quantity": "the saddle's energy from the gas, in eV", "methods_and_checks": ["Plane-wave PAW DFT on slabs in the DFT code, with no zero-point terms. A learned potential proposed the structures, r²SCAN+rVV10 converged them, and any other method is a single point on those. This sort of step missed our check against measurements. Against 3 measured activation energies of hydrides' and HCl's sticking on Si(001) and Ge(001), with zero-point terms added and the lowest of our mechanisms for each, r²SCAN+rVV10 was off by 0.33 eV on average (98% of their mean size), and too low in each. On the same structures the error was 0.26 eV (77%) in HSE06-D3(BJ), 0.21 eV (62%) in rev-vdW-DF2, 0.19 eV (57%) in RPBE. An apparent activation energy of sticking is only a rough measure of the saddle's energy from the gas. RPBE has no dispersion term, so can put a state that dispersion binds, as it does a large adsorbed molecule, far too high. The methods' agreement is therefore also counted without it."], "members": [{"member": "H", "r²SCAN+rVV10": -0.09, "HSE06-D3(BJ)": -0.25, "rev-vdW-DF2": 0.0, "RPBE": 0.65, "ωB97M-V": 0.0}, {"member": "none", "r²SCAN+rVV10": -0.37, "HSE06-D3(BJ)": -0.49, "rev-vdW-DF2": -0.2, "RPBE": 0.68}], "agreement": {"margin": 0.03, "all methods but RPBE": {"on_each_member's_sign": {"agree": 1, "disagree": 0, "too_close_to_tell": 1}, "on_each_pair's_order": {"agree": 1, "disagree": 0}}, "all methods": {"on_each_member's_sign": {"agree": 0, "disagree": 2}, "on_each_pair's_order": {"agree": 0, "disagree": 0, "too_close_to_tell": 1}}, "HSE06-D3(BJ) against r²SCAN+rVV10": {"on_each_member's_sign": {"agree": 2, "disagree": 0}, "on_each_pair's_order": {"agree": 1, "disagree": 0}, "mean_difference": -0.14, "mean_absolute_difference_as_percent_of_the_mean_size": 60.9, "mean_absolute_difference_in_changes_between_members_as_percent_of_their_mean_size": 14.3}, "rev-vdW-DF2 against r²SCAN+rVV10": {"on_each_member's_sign": {"agree": 1, "disagree": 0, "too_close_to_tell": 1}, "on_each_pair's_order": {"agree": 1, "disagree": 0}, "mean_difference": 0.13, "mean_absolute_difference_as_percent_of_the_mean_size": 56.5, "mean_absolute_difference_in_changes_between_members_as_percent_of_their_mean_size": 28.6}, "RPBE against r²SCAN+rVV10": {"on_each_member's_sign": {"agree": 0, "disagree": 2}, "on_each_pair's_order": {"agree": 0, "disagree": 0, "too_close_to_tell": 1}, "mean_difference": 0.895, "mean_absolute_difference_as_percent_of_the_mean_size": 389.1, "mean_absolute_difference_in_changes_between_members_as_percent_of_their_mean_size": 110.7}}}, {"quantity": "the adsorption energy, in eV", "methods_and_checks": ["Plane-wave PAW DFT on slabs in the DFT code, with no zero-point terms. A learned potential proposed the structures, r²SCAN+rVV10 converged them, and any other method is a single point on those. This sort of step missed our check against measurements. Against 3 measured activation energies of hydrides' and HCl's sticking on Si(001) and Ge(001), with zero-point terms added and the lowest of our mechanisms for each, r²SCAN+rVV10 was off by 0.33 eV on average (98% of their mean size), and too low in each. On the same structures the error was 0.26 eV (77%) in HSE06-D3(BJ), 0.21 eV (62%) in rev-vdW-DF2, 0.19 eV (57%) in RPBE. An apparent activation energy of sticking is only a rough measure of the saddle's energy from the gas. RPBE has no dispersion term, so can put a state that dispersion binds, as it does a large adsorbed molecule, far too high. The methods' agreement is therefore also counted without it."], "members": [{"member": "H", "r²SCAN+rVV10": -0.53, "HSE06-D3(BJ)": -0.74, "rev-vdW-DF2": -0.51, "RPBE": 0.17, "ωB97M-V": -0.66}, {"member": "none", "r²SCAN+rVV10": -0.76, "HSE06-D3(BJ)": -1.04, "rev-vdW-DF2": -0.76, "RPBE": 0.2}], "agreement": {"margin": 0.03, "all methods but RPBE": {"on_each_member's_sign": {"agree": 2, "disagree": 0}, "on_each_pair's_order": {"agree": 1, "disagree": 0}}, "all methods": {"on_each_member's_sign": {"agree": 0, "disagree": 2}, "on_each_pair's_order": {"agree": 0, "disagree": 0, "too_close_to_tell": 1}}, "HSE06-D3(BJ) against r²SCAN+rVV10": {"on_each_member's_sign": {"agree": 2, "disagree": 0}, "on_each_pair's_order": {"agree": 1, "disagree": 0}, "mean_difference": -0.245, "mean_absolute_difference_as_percent_of_the_mean_size": 38.0, "mean_absolute_difference_in_changes_between_members_as_percent_of_their_mean_size": 30.4}, "rev-vdW-DF2 against r²SCAN+rVV10": {"on_each_member's_sign": {"agree": 2, "disagree": 0}, "on_each_pair's_order": {"agree": 1, "disagree": 0}, "mean_difference": 0.01, "mean_absolute_difference_as_percent_of_the_mean_size": 1.6, "mean_absolute_difference_in_changes_between_members_as_percent_of_their_mean_size": 8.7}, "RPBE against r²SCAN+rVV10": {"on_each_member's_sign": {"agree": 0, "disagree": 2}, "on_each_pair's_order": {"agree": 0, "disagree": 0, "too_close_to_tell": 1}, "mean_difference": 0.83, "mean_absolute_difference_as_percent_of_the_mean_size": 128.7, "mean_absolute_difference_in_changes_between_members_as_percent_of_their_mean_size": 113.0}}}, {"quantity": "the reaction energy, in eV", "methods_and_checks": ["Plane-wave PAW DFT on slabs in the DFT code, with no zero-point terms. A learned potential proposed the structures, r²SCAN+rVV10 converged them, and any other method is a single point on those. This sort of step missed our check against measurements. Against 3 measured activation energies of hydrides' and HCl's sticking on Si(001) and Ge(001), with zero-point terms added and the lowest of our mechanisms for each, r²SCAN+rVV10 was off by 0.33 eV on average (98% of their mean size), and too low in each. On the same structures the error was 0.26 eV (77%) in HSE06-D3(BJ), 0.21 eV (62%) in rev-vdW-DF2, 0.19 eV (57%) in RPBE. An apparent activation energy of sticking is only a rough measure of the saddle's energy from the gas. RPBE has no dispersion term, so can put a state that dispersion binds, as it does a large adsorbed molecule, far too high. The methods' agreement is therefore also counted without it."], "members": [{"member": "H", "r²SCAN+rVV10": -2.11, "HSE06-D3(BJ)": -2.34, "rev-vdW-DF2": -1.81, "RPBE": -0.98, "ωB97M-V": -2.3}, {"member": "none", "r²SCAN+rVV10": -2.19, "HSE06-D3(BJ)": -2.48, "rev-vdW-DF2": -1.87, "RPBE": -0.79}], "agreement": {"margin": 0.03, "all methods but RPBE": {"on_each_member's_sign": {"agree": 2, "disagree": 0}, "on_each_pair's_order": {"agree": 1, "disagree": 0}}, "all methods": {"on_each_member's_sign": {"agree": 2, "disagree": 0}, "on_each_pair's_order": {"agree": 0, "disagree": 1}}, "HSE06-D3(BJ) against r²SCAN+rVV10": {"on_each_member's_sign": {"agree": 2, "disagree": 0}, "on_each_pair's_order": {"agree": 1, "disagree": 0}, "mean_difference": -0.26, "mean_absolute_difference_as_percent_of_the_mean_size": 12.1, "mean_absolute_difference_in_changes_between_members_as_percent_of_their_mean_size": 75.0}, "rev-vdW-DF2 against r²SCAN+rVV10": {"on_each_member's_sign": {"agree": 2, "disagree": 0}, "on_each_pair's_order": {"agree": 1, "disagree": 0}, "mean_difference": 0.31, "mean_absolute_difference_as_percent_of_the_mean_size": 14.4, "mean_absolute_difference_in_changes_between_members_as_percent_of_their_mean_size": 25.0}, "RPBE against r²SCAN+rVV10": {"on_each_member's_sign": {"agree": 2, "disagree": 0}, "on_each_pair's_order": {"agree": 0, "disagree": 1}, "mean_difference": 1.26, "mean_absolute_difference_as_percent_of_the_mean_size": 58.8, "mean_absolute_difference_in_changes_between_members_as_percent_of_their_mean_size": 337.5}}}]}